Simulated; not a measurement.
{"series": "on several surfaces: first InMe₃ binds at X–H and loses Me as CH₄; and in this step O₃ enters the grafted atom's bond to Me", "what_changes": "the surface", "about": "These values are gathered from the members' own records, and the series may have further members that aren't given here. A pair of members is compared in the methods that have both. The methods disagree on it if two put it in opposite orders, each by more than any stated margin, and it's otherwise too close to tell if one is within that margin. Signs are counted likewise. A percentage is null where the mean size is within the margin. Agreement between methods doesn't show that they're right.", "quantities": [{"quantity": "the barrier from the lowest earlier minimum on the surface to the saddle, in eV", "methods_and_checks": [{"for": ["hydroxylated bixbyite In₂O₃(111), with 3.4 bridging OH per nm²"], "about": "Plane-wave PAW DFT on slabs in the DFT code, with no zero-point terms. A learned potential proposed the structures, r²SCAN+rVV10 converged them, and any other method is a single point on those. This sort of step hasn't been checked against measurements. Where 17 of our saddles' energies from the gas were set against experiments, mostly for small molecules on silicon and metals, r²SCAN+rVV10 was off by 0.38 eV on average (70% of their mean size), and too low in 16. On the same structures the error was 0.30 eV (55%) in rev-vdW-DF2, 0.28 eV (51%) in RPBE. RPBE has no dispersion term, so can put a state that dispersion binds, as it does a large adsorbed molecule, far too high. The methods' agreement is therefore also counted without it."}, {"for": ["α-cristobalite SiO₂(101) with 4.9 single silanols per nm²"], "about": "Plane-wave PAW DFT on slabs in the DFT code, with no zero-point terms. A learned potential proposed the structures, r²SCAN+rVV10 converged them, and any other method is a single point on those. This sort of step hasn't been checked against measurements. Where 17 of our saddles' energies from the gas were set against experiments, mostly for small molecules on silicon and metals, r²SCAN+rVV10 was off by 0.38 eV on average (70% of their mean size), and too low in 16. On the same structures the error was 0.30 eV (55%) in rev-vdW-DF2, 0.28 eV (51%) in RPBE. RPBE has no dispersion term, so can put a state that dispersion binds, as it does a large adsorbed molecule, far too high. The methods' agreement is therefore also counted without it. A value “on a cluster” is a hybrid's on the slab, corrected to the named method on a cluster that is cut from it, and so isn't independent of that hybrid's."}], "members": [{"member": "hydroxylated bixbyite In₂O₃(111), with 3.4 bridging OH per nm²", "note": "Its own record lists a doubt. Its saddle is very loose, or another motion's.", "r²SCAN+rVV10": 0.16, "HSE06-D3(BJ)": 0.14, "rev-vdW-DF2": 0.11, "RPBE": 0.03, "ωB97M-V": 0.14}, {"member": "α-cristobalite SiO₂(101) with 4.9 single silanols per nm²", "note": "Its own record lists a doubt.", "r²SCAN+rVV10": 0.04, "HSE06-D3(BJ)": 0.07, "rev-vdW-DF2": 0.0, "RPBE": 0.1, "ωB97M-V": 0.07}], "agreement": {"margin": 0.03, "all methods but RPBE": {"on_each_member's_sign": {"agree": 1, "disagree": 0, "too_close_to_tell": 1}, "on_each_pair's_order": {"agree": 1, "disagree": 0}}, "all methods": {"on_each_member's_sign": {"agree": 0, "disagree": 0, "too_close_to_tell": 2}, "on_each_pair's_order": {"agree": 0, "disagree": 1}}, "HSE06-D3(BJ) against r²SCAN+rVV10": {"on_each_member's_sign": {"agree": 2, "disagree": 0}, "on_each_pair's_order": {"agree": 1, "disagree": 0}, "mean_difference": 0.005, "mean_absolute_difference_as_percent_of_the_mean_size": 25.0, "mean_absolute_difference_in_changes_between_members_as_percent_of_their_mean_size": 41.7}, "rev-vdW-DF2 against r²SCAN+rVV10": {"on_each_member's_sign": {"agree": 1, "disagree": 0, "too_close_to_tell": 1}, "on_each_pair's_order": {"agree": 1, "disagree": 0}, "mean_difference": -0.045, "mean_absolute_difference_as_percent_of_the_mean_size": 45.0, "mean_absolute_difference_in_changes_between_members_as_percent_of_their_mean_size": 8.3}, "ωB97M-V against r²SCAN+rVV10": {"on_each_member's_sign": {"agree": 2, "disagree": 0}, "on_each_pair's_order": {"agree": 1, "disagree": 0}, "mean_difference": 0.005, "mean_absolute_difference_as_percent_of_the_mean_size": 25.0, "mean_absolute_difference_in_changes_between_members_as_percent_of_their_mean_size": 41.7}, "RPBE against r²SCAN+rVV10": {"on_each_member's_sign": {"agree": 1, "disagree": 0, "too_close_to_tell": 1}, "on_each_pair's_order": {"agree": 0, "disagree": 1}, "mean_difference": -0.035, "mean_absolute_difference_as_percent_of_the_mean_size": 95.0, "mean_absolute_difference_in_changes_between_members_as_percent_of_their_mean_size": 158.3}}}, {"quantity": "the largest rise on the whole way from the reactants to the products, any desorption included, in eV", "methods_and_checks": [{"for": ["hydroxylated bixbyite In₂O₃(111), with 3.4 bridging OH per nm²"], "about": "Plane-wave PAW DFT on slabs in the DFT code, with no zero-point terms. A learned potential proposed the structures, r²SCAN+rVV10 converged them, and any other method is a single point on those. This sort of step hasn't been checked against measurements. Where 17 of our saddles' energies from the gas were set against experiments, mostly for small molecules on silicon and metals, r²SCAN+rVV10 was off by 0.38 eV on average (70% of their mean size), and too low in 16. On the same structures the error was 0.30 eV (55%) in rev-vdW-DF2, 0.28 eV (51%) in RPBE. RPBE has no dispersion term, so can put a state that dispersion binds, as it does a large adsorbed molecule, far too high. The methods' agreement is therefore also counted without it."}, {"for": ["α-cristobalite SiO₂(101) with 4.9 single silanols per nm²"], "about": "Plane-wave PAW DFT on slabs in the DFT code, with no zero-point terms. A learned potential proposed the structures, r²SCAN+rVV10 converged them, and any other method is a single point on those. This sort of step hasn't been checked against measurements. Where 17 of our saddles' energies from the gas were set against experiments, mostly for small molecules on silicon and metals, r²SCAN+rVV10 was off by 0.38 eV on average (70% of their mean size), and too low in 16. On the same structures the error was 0.30 eV (55%) in rev-vdW-DF2, 0.28 eV (51%) in RPBE. RPBE has no dispersion term, so can put a state that dispersion binds, as it does a large adsorbed molecule, far too high. The methods' agreement is therefore also counted without it. A value “on a cluster” is a hybrid's on the slab, corrected to the named method on a cluster that is cut from it, and so isn't independent of that hybrid's."}], "members": [{"member": "hydroxylated bixbyite In₂O₃(111), with 3.4 bridging OH per nm²", "note": "Its own record lists a doubt. Its saddle is very loose, or another motion's.", "r²SCAN+rVV10": 0.16, "HSE06-D3(BJ)": 0.14, "rev-vdW-DF2": 0.11, "RPBE": 0.03, "ωB97M-V": 0.14}, {"member": "α-cristobalite SiO₂(101) with 4.9 single silanols per nm²", "note": "Its own record lists a doubt.", "r²SCAN+rVV10": 0.04, "HSE06-D3(BJ)": 0.07, "rev-vdW-DF2": 0.0, "RPBE": 0.1, "ωB97M-V": 0.07}], "agreement": {"margin": 0.03, "all methods but RPBE": {"on_each_member's_sign": {"agree": 1, "disagree": 0, "too_close_to_tell": 1}, "on_each_pair's_order": {"agree": 1, "disagree": 0}}, "all methods": {"on_each_member's_sign": {"agree": 0, "disagree": 0, "too_close_to_tell": 2}, "on_each_pair's_order": {"agree": 0, "disagree": 1}}, "HSE06-D3(BJ) against r²SCAN+rVV10": {"on_each_member's_sign": {"agree": 2, "disagree": 0}, "on_each_pair's_order": {"agree": 1, "disagree": 0}, "mean_difference": 0.005, "mean_absolute_difference_as_percent_of_the_mean_size": 25.0, "mean_absolute_difference_in_changes_between_members_as_percent_of_their_mean_size": 41.7}, "rev-vdW-DF2 against r²SCAN+rVV10": {"on_each_member's_sign": {"agree": 1, "disagree": 0, "too_close_to_tell": 1}, "on_each_pair's_order": {"agree": 1, "disagree": 0}, "mean_difference": -0.045, "mean_absolute_difference_as_percent_of_the_mean_size": 45.0, "mean_absolute_difference_in_changes_between_members_as_percent_of_their_mean_size": 8.3}, "ωB97M-V against r²SCAN+rVV10": {"on_each_member's_sign": {"agree": 2, "disagree": 0}, "on_each_pair's_order": {"agree": 1, "disagree": 0}, "mean_difference": 0.005, "mean_absolute_difference_as_percent_of_the_mean_size": 25.0, "mean_absolute_difference_in_changes_between_members_as_percent_of_their_mean_size": 41.7}, "RPBE against r²SCAN+rVV10": {"on_each_member's_sign": {"agree": 1, "disagree": 0, "too_close_to_tell": 1}, "on_each_pair's_order": {"agree": 0, "disagree": 1}, "mean_difference": -0.035, "mean_absolute_difference_as_percent_of_the_mean_size": 95.0, "mean_absolute_difference_in_changes_between_members_as_percent_of_their_mean_size": 158.3}}}, {"quantity": "the saddle's energy from the gas, in eV", "methods_and_checks": [{"for": ["hydroxylated bixbyite In₂O₃(111), with 3.4 bridging OH per nm²"], "about": "Plane-wave PAW DFT on slabs in the DFT code, with no zero-point terms. A learned potential proposed the structures, r²SCAN+rVV10 converged them, and any other method is a single point on those. This sort of step hasn't been checked against measurements. Where 17 of our saddles' energies from the gas were set against experiments, mostly for small molecules on silicon and metals, r²SCAN+rVV10 was off by 0.38 eV on average (70% of their mean size), and too low in 16. On the same structures the error was 0.30 eV (55%) in rev-vdW-DF2, 0.28 eV (51%) in RPBE. RPBE has no dispersion term, so can put a state that dispersion binds, as it does a large adsorbed molecule, far too high. The methods' agreement is therefore also counted without it."}, {"for": ["α-cristobalite SiO₂(101) with 4.9 single silanols per nm²"], "about": "Plane-wave PAW DFT on slabs in the DFT code, with no zero-point terms. A learned potential proposed the structures, r²SCAN+rVV10 converged them, and any other method is a single point on those. This sort of step hasn't been checked against measurements. Where 17 of our saddles' energies from the gas were set against experiments, mostly for small molecules on silicon and metals, r²SCAN+rVV10 was off by 0.38 eV on average (70% of their mean size), and too low in 16. On the same structures the error was 0.30 eV (55%) in rev-vdW-DF2, 0.28 eV (51%) in RPBE. RPBE has no dispersion term, so can put a state that dispersion binds, as it does a large adsorbed molecule, far too high. The methods' agreement is therefore also counted without it. A value “on a cluster” is a hybrid's on the slab, corrected to the named method on a cluster that is cut from it, and so isn't independent of that hybrid's."}], "members": [{"member": "hydroxylated bixbyite In₂O₃(111), with 3.4 bridging OH per nm²", "note": "Its own record lists a doubt. Its saddle is very loose, or another motion's.", "r²SCAN+rVV10": -0.91, "HSE06-D3(BJ)": -0.54, "rev-vdW-DF2": -0.48, "RPBE": -0.11, "ωB97M-V": -0.61}, {"member": "α-cristobalite SiO₂(101) with 4.9 single silanols per nm²", "note": "Its own record lists a doubt.", "r²SCAN+rVV10": -0.58, "HSE06-D3(BJ)": -0.3, "rev-vdW-DF2": -0.25, "RPBE": 0.02, "ωB97M-V": -0.26}], "agreement": {"margin": 0.03, "all methods but RPBE": {"on_each_member's_sign": {"agree": 2, "disagree": 0}, "on_each_pair's_order": {"agree": 1, "disagree": 0}}, "all methods": {"on_each_member's_sign": {"agree": 1, "disagree": 0, "too_close_to_tell": 1}, "on_each_pair's_order": {"agree": 1, "disagree": 0}}, "HSE06-D3(BJ) against r²SCAN+rVV10": {"on_each_member's_sign": {"agree": 2, "disagree": 0}, "on_each_pair's_order": {"agree": 1, "disagree": 0}, "mean_difference": 0.325, "mean_absolute_difference_as_percent_of_the_mean_size": 43.6, "mean_absolute_difference_in_changes_between_members_as_percent_of_their_mean_size": 27.3}, "rev-vdW-DF2 against r²SCAN+rVV10": {"on_each_member's_sign": {"agree": 2, "disagree": 0}, "on_each_pair's_order": {"agree": 1, "disagree": 0}, "mean_difference": 0.38, "mean_absolute_difference_as_percent_of_the_mean_size": 51.0, "mean_absolute_difference_in_changes_between_members_as_percent_of_their_mean_size": 30.3}, "ωB97M-V against r²SCAN+rVV10": {"on_each_member's_sign": {"agree": 2, "disagree": 0}, "on_each_pair's_order": {"agree": 1, "disagree": 0}, "mean_difference": 0.31, "mean_absolute_difference_as_percent_of_the_mean_size": 41.6, "mean_absolute_difference_in_changes_between_members_as_percent_of_their_mean_size": 6.1}, "RPBE against r²SCAN+rVV10": {"on_each_member's_sign": {"agree": 1, "disagree": 0, "too_close_to_tell": 1}, "on_each_pair's_order": {"agree": 1, "disagree": 0}, "mean_difference": 0.7, "mean_absolute_difference_as_percent_of_the_mean_size": 94.0, "mean_absolute_difference_in_changes_between_members_as_percent_of_their_mean_size": 60.6}}}, {"quantity": "the adsorption energy, in eV", "methods_and_checks": [{"for": ["hydroxylated bixbyite In₂O₃(111), with 3.4 bridging OH per nm²"], "about": "Plane-wave PAW DFT on slabs in the DFT code, with no zero-point terms. A learned potential proposed the structures, r²SCAN+rVV10 converged them, and any other method is a single point on those. This sort of step hasn't been checked against measurements. Where 17 of our saddles' energies from the gas were set against experiments, mostly for small molecules on silicon and metals, r²SCAN+rVV10 was off by 0.38 eV on average (70% of their mean size), and too low in 16. On the same structures the error was 0.30 eV (55%) in rev-vdW-DF2, 0.28 eV (51%) in RPBE. RPBE has no dispersion term, so can put a state that dispersion binds, as it does a large adsorbed molecule, far too high. The methods' agreement is therefore also counted without it."}, {"for": ["α-cristobalite SiO₂(101) with 4.9 single silanols per nm²"], "about": "Plane-wave PAW DFT on slabs in the DFT code, with no zero-point terms. A learned potential proposed the structures, r²SCAN+rVV10 converged them, and any other method is a single point on those. This sort of step hasn't been checked against measurements. Where 17 of our saddles' energies from the gas were set against experiments, mostly for small molecules on silicon and metals, r²SCAN+rVV10 was off by 0.38 eV on average (70% of their mean size), and too low in 16. On the same structures the error was 0.30 eV (55%) in rev-vdW-DF2, 0.28 eV (51%) in RPBE. RPBE has no dispersion term, so can put a state that dispersion binds, as it does a large adsorbed molecule, far too high. The methods' agreement is therefore also counted without it. A value “on a cluster” is a hybrid's on the slab, corrected to the named method on a cluster that is cut from it, and so isn't independent of that hybrid's."}], "members": [{"member": "hydroxylated bixbyite In₂O₃(111), with 3.4 bridging OH per nm²", "note": "Its own record lists a doubt. In its adsorbed state the surface is already a radical, so the gas has begun to react.", "r²SCAN+rVV10": -1.08, "HSE06-D3(BJ)": -0.68, "rev-vdW-DF2": -0.59, "RPBE": -0.15, "ωB97M-V": -0.75}, {"member": "α-cristobalite SiO₂(101) with 4.9 single silanols per nm²", "note": "Its own record lists a doubt. In its adsorbed state the surface is already a radical, so the gas has begun to react.", "r²SCAN+rVV10": -0.63, "HSE06-D3(BJ)": -0.37, "rev-vdW-DF2": -0.25, "RPBE": -0.08, "ωB97M-V": -0.33}], "agreement": {"margin": 0.03, "all methods but RPBE": {"on_each_member's_sign": {"agree": 2, "disagree": 0}, "on_each_pair's_order": {"agree": 1, "disagree": 0}}, "all methods": {"on_each_member's_sign": {"agree": 2, "disagree": 0}, "on_each_pair's_order": {"agree": 1, "disagree": 0}}, "HSE06-D3(BJ) against r²SCAN+rVV10": {"on_each_member's_sign": {"agree": 2, "disagree": 0}, "on_each_pair's_order": {"agree": 1, "disagree": 0}, "mean_difference": 0.33, "mean_absolute_difference_as_percent_of_the_mean_size": 38.6, "mean_absolute_difference_in_changes_between_members_as_percent_of_their_mean_size": 31.1}, "rev-vdW-DF2 against r²SCAN+rVV10": {"on_each_member's_sign": {"agree": 2, "disagree": 0}, "on_each_pair's_order": {"agree": 1, "disagree": 0}, "mean_difference": 0.435, "mean_absolute_difference_as_percent_of_the_mean_size": 50.9, "mean_absolute_difference_in_changes_between_members_as_percent_of_their_mean_size": 24.4}, "ωB97M-V against r²SCAN+rVV10": {"on_each_member's_sign": {"agree": 2, "disagree": 0}, "on_each_pair's_order": {"agree": 1, "disagree": 0}, "mean_difference": 0.315, "mean_absolute_difference_as_percent_of_the_mean_size": 36.8, "mean_absolute_difference_in_changes_between_members_as_percent_of_their_mean_size": 6.7}, "RPBE against r²SCAN+rVV10": {"on_each_member's_sign": {"agree": 2, "disagree": 0}, "on_each_pair's_order": {"agree": 1, "disagree": 0}, "mean_difference": 0.74, "mean_absolute_difference_as_percent_of_the_mean_size": 86.5, "mean_absolute_difference_in_changes_between_members_as_percent_of_their_mean_size": 84.4}}}, {"quantity": "the reaction energy, in eV", "methods_and_checks": [{"for": ["hydroxylated bixbyite In₂O₃(111), with 3.4 bridging OH per nm²"], "about": "Plane-wave PAW DFT on slabs in the DFT code, with no zero-point terms. A learned potential proposed the structures, r²SCAN+rVV10 converged them, and any other method is a single point on those. This sort of step hasn't been checked against measurements. Where 17 of our saddles' energies from the gas were set against experiments, mostly for small molecules on silicon and metals, r²SCAN+rVV10 was off by 0.38 eV on average (70% of their mean size), and too low in 16. On the same structures the error was 0.30 eV (55%) in rev-vdW-DF2, 0.28 eV (51%) in RPBE. RPBE has no dispersion term, so can put a state that dispersion binds, as it does a large adsorbed molecule, far too high. The methods' agreement is therefore also counted without it."}, {"for": ["α-cristobalite SiO₂(101) with 4.9 single silanols per nm²"], "about": "Plane-wave PAW DFT on slabs in the DFT code, with no zero-point terms. A learned potential proposed the structures, r²SCAN+rVV10 converged them, and any other method is a single point on those. This sort of step hasn't been checked against measurements. Where 17 of our saddles' energies from the gas were set against experiments, mostly for small molecules on silicon and metals, r²SCAN+rVV10 was off by 0.38 eV on average (70% of their mean size), and too low in 16. On the same structures the error was 0.30 eV (55%) in rev-vdW-DF2, 0.28 eV (51%) in RPBE. RPBE has no dispersion term, so can put a state that dispersion binds, as it does a large adsorbed molecule, far too high. The methods' agreement is therefore also counted without it. A value “on a cluster” is a hybrid's on the slab, corrected to the named method on a cluster that is cut from it, and so isn't independent of that hybrid's."}], "members": [{"member": "hydroxylated bixbyite In₂O₃(111), with 3.4 bridging OH per nm²", "note": "Its own record lists a doubt.", "r²SCAN+rVV10": -3.12, "HSE06-D3(BJ)": -3.02, "rev-vdW-DF2": -2.79, "RPBE": -2.21, "ωB97M-V": -3.28}, {"member": "α-cristobalite SiO₂(101) with 4.9 single silanols per nm²", "note": "Its own record lists a doubt.", "r²SCAN+rVV10": -3.04, "HSE06-D3(BJ)": -2.93, "rev-vdW-DF2": -2.68, "RPBE": -2.14, "ωB97M-V": -3.18}], "agreement": {"margin": 0.03, "all methods but RPBE": {"on_each_member's_sign": {"agree": 2, "disagree": 0}, "on_each_pair's_order": {"agree": 1, "disagree": 0}}, "all methods": {"on_each_member's_sign": {"agree": 2, "disagree": 0}, "on_each_pair's_order": {"agree": 1, "disagree": 0}}, "HSE06-D3(BJ) against r²SCAN+rVV10": {"on_each_member's_sign": {"agree": 2, "disagree": 0}, "on_each_pair's_order": {"agree": 1, "disagree": 0}, "mean_difference": 0.105, "mean_absolute_difference_as_percent_of_the_mean_size": 3.4, "mean_absolute_difference_in_changes_between_members_as_percent_of_their_mean_size": 12.5}, "rev-vdW-DF2 against r²SCAN+rVV10": {"on_each_member's_sign": {"agree": 2, "disagree": 0}, "on_each_pair's_order": {"agree": 1, "disagree": 0}, "mean_difference": 0.345, "mean_absolute_difference_as_percent_of_the_mean_size": 11.2, "mean_absolute_difference_in_changes_between_members_as_percent_of_their_mean_size": 37.5}, "ωB97M-V against r²SCAN+rVV10": {"on_each_member's_sign": {"agree": 2, "disagree": 0}, "on_each_pair's_order": {"agree": 1, "disagree": 0}, "mean_difference": -0.15, "mean_absolute_difference_as_percent_of_the_mean_size": 4.9, "mean_absolute_difference_in_changes_between_members_as_percent_of_their_mean_size": 25.0}, "RPBE against r²SCAN+rVV10": {"on_each_member's_sign": {"agree": 2, "disagree": 0}, "on_each_pair's_order": {"agree": 1, "disagree": 0}, "mean_difference": 0.905, "mean_absolute_difference_as_percent_of_the_mean_size": 29.4, "mean_absolute_difference_in_changes_between_members_as_percent_of_their_mean_size": 12.5}}}]}